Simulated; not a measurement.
{"formula": "CaMg2(SO4)3", "space_group": "P6_3/m", "property": "electronic permittivity and Born charges", "method": {"name": "HSE06 perturbation theory, with the ions held, on the structure from r²SCAN", "program": "dft", "known_error": "In our tests of HSE06 on 19 crystals without moments, the electronic permittivity was typically 2% from the measured one, and at worst 35% too low."}, "notes": ["The indices and the reflectance, at normal incidence, hold well below the gap and above the vibrations, and the polarisability is by Clausius and Mossotti's relation. A single permittivity is a mean over directions, and the single index and the reflectance follow from the mean electronic permittivity. The principal indices are listed lowest first, and the birefringence is their spread.", "Tensors have x along a and y in the plane of a and b, and a Born tensor is that of the atom at its site's listed position, with a row for each direction of the field. An element's sites are numbered in the structure's order.", "The remaining notes are on the crystal's structure and ground state.", "The gap in r²SCAN is typically 20 to 30% too narrow, by our tests."], "caution": "Some of these results are doubtful; see the notes after them.", "values": {"electronic_permittivity": 2.39, "refractive_index": 1.55, "principal_refractive_indices": [1.544, 1.544, 1.551], "birefringence": 0.007, "reflectance_below_the_gap": 0.046, "electronic_polarisability_Å3_per_formula_unit": 16.7, "electronic_permittivity_tensor": [[2.38, 0, 0], [0, 2.38, 0], [0, 0, 2.41]], "born_charges_e": [{"site": "Ca", "mean": 2.49, "tensor": [[2.34, -0.08, 0], [0.08, 2.34, 0], [0, 0, 2.79]]}, {"site": "Mg", "mean": 2.36, "tensor": [[2.35, -0.17, 0], [0.17, 2.35, 0], [0, 0, 2.38]]}, {"site": "S", "mean": 3.58, "tensor": [[3.65, 0.2, 0], [-0.16, 3.64, 0], [0, 0, 3.44]]}, {"site": "O1", "mean": -1.53, "tensor": [[-1.64, 0.69, 0], [0.76, -1.72, 0], [0, 0, -1.23]]}, {"site": "O2", "mean": -1.57, "tensor": [[-1.29, -0.55, 0], [-0.65, -2.21, 0], [0, 0, -1.2]]}, {"site": "O3", "mean": -1.44, "tensor": [[-1.58, -0.06, 0.7], [-0.01, -0.99, 0.12], [0.63, 0.15, -1.76]]}]}, "structure": {"cell": {"a": 8.323, "c": 7.381}, "sites": [["Ca", "2b", 0, 0, 0], ["Mg", "4f", "1/3", "2/3", 0.0484], ["S", "6h", 0.3624, 0.033, 0.25], ["O", "6h", 0.0441, 0.203, 0.25], ["O", "6h", 0.1254, 0.5235, 0.25], ["O", "12i", 0.1442, 0.7052, 0.5854]], "relaxed_in": "r²SCAN", "starting_structure": "a calculated one from the Materials Project"}, "ground_state": {"method": "r²SCAN", "program": "dft", "energy_above_hull_meV_per_atom": 6, "magnetic_order": "none"}, "notes_on_the_results": {"notes": ["The structure's stability wasn't tested in HSE06. In r²SCAN a vibration at Γ is imaginary, at 67i cm⁻¹."]}, "run_times": {"this_property": ["HSE06 single point (36 atoms, 2×2×2 k-mesh): 17 s on 16 vCPUs (AMD EPYC).", "HSE06 DFPT permittivity and Born charges with their ground state (36 atoms, 2×2×2 k-mesh): 7.7 min on 16 vCPUs (AMD EPYC).", "Together these used 2.1 vCPU-hours."]}}